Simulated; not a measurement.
{"formula": "Gd4C2Cl3", "space_group": "Pnma", "property": "electric field gradients and quadrupole couplings", "method": {"name": "r²SCAN", "program": "dft", "known_error": "In our tests on 74 crystals, none a known magnet or with a U, 83 quadrupole couplings lay typically 10% from the measured ones, but small ones can be far off, and in four salts with nearly degenerate d orbitals Fe's Mössbauer splittings were mostly 1.6 to 3 times too large."}, "notes": ["The gradients are for atoms at rest. Vzz is the tensor's principal value of largest size. A coupling is the size of eQVzz/h, for the isotope's tabulated quadrupole moment Q (Stone, IAEA, INDC(NDS)-0833, 2021). A site's number counts its element's sites in the structure's order.", "Spin–orbit coupling is left out, which can move the gradients at and beside Gd. In our tests it moved some heavy elements' by next to nothing, and Bi's in Bi₂Se₃ by over half.", "The gradient at Gd1, Gd2, Gd3 and Gd4 is less sure than the known error says: in our tests on three metals, Gd's was 0.4 to 1.6 times the measured one.", "The gradients are those of the magnetic state, whose order, uneven filling of the orbitals or slight distortion can give a site a gradient or an asymmetry that the structure's symmetry forbids. Where it makes a site's atoms differ, the largest is given. An NQR line leaves out the hyperfine field of that order, which would split it.", "The remaining notes are on the crystal's structure and ground state.", "Without a U, r²SCAN can turn an insulating oxide or halide with moments into a metal.", "r²SCAN can choose the wrong magnetic order in a metal."], "caution": "The crystal's structure or ground state is in some doubt; see the notes after the results.", "structure": {"cell": {"a": 10.66, "b": 3.691, "c": 19.867}, "sites": [["Gd", "4c", 0.1014, 0.25, 0.1672], ["Gd", "4c", 0.1246, 0.25, 0.3357], ["Gd", "4c", 0.1369, 0.25, 0.7562], ["Gd", "4c", 0.1393, 0.25, 0.9275], ["C", "4c", 0.3644, 0.25, 0.3488], ["C", "4c", 0.3874, 0.25, 0.7494], ["Cl", "4c", 0.3616, 0.25, 0.1452], ["Cl", "4c", 0.3782, 0.25, 0.5471], ["Cl", "4c", 0.3881, 0.25, 0.9452]], "relaxed_in": "r²SCAN", "starting_structure": "a calculated one from the Materials Project"}, "values": {"sites": {"Gd1": {"Vzz_1e21_V_per_m2": 10.0, "asymmetry": 0.49, "isotope": "155Gd", "quadrupole_coupling_size_MHz": 307, "highest_NQR_line_MHz": 160}, "Gd2": {"Vzz_1e21_V_per_m2": 6.58, "asymmetry": 0.08, "isotope": "155Gd", "quadrupole_coupling_size_MHz": 202, "highest_NQR_line_MHz": 101}, "Gd3": {"Vzz_1e21_V_per_m2": -14.0, "asymmetry": 0.11, "isotope": "155Gd", "quadrupole_coupling_size_MHz": 431, "highest_NQR_line_MHz": 216}, "Gd4": {"Vzz_1e21_V_per_m2": -8.94, "asymmetry": 0.57, "isotope": "155Gd", "quadrupole_coupling_size_MHz": 275, "highest_NQR_line_MHz": 145}, "C1": {"Vzz_1e21_V_per_m2": 0.55, "asymmetry": 0.72}, "C2": {"Vzz_1e21_V_per_m2": 1.24, "asymmetry": 0.26}, "Cl1": {"Vzz_1e21_V_per_m2": 2.48, "asymmetry": 0.48, "Vzz_axis": "towards a neighbouring Gd", "isotope": "35Cl", "quadrupole_coupling_size_MHz": 4.9, "highest_NQR_line_MHz": 2.54}, "Cl2": {"Vzz_1e21_V_per_m2": 2.94, "asymmetry": 0.79, "Vzz_axis": "at 67° to its shortest bond (to Gd)", "isotope": "35Cl", "quadrupole_coupling_size_MHz": 5.8, "highest_NQR_line_MHz": 3.19}, "Cl3": {"Vzz_1e21_V_per_m2": -0.92, "asymmetry": 0.3, "Vzz_axis": "along b", "isotope": "35Cl", "quadrupole_coupling_size_MHz": 1.83, "highest_NQR_line_MHz": 0.927}}}, "ground_state": {"method": "r²SCAN", "program": "dft", "energy_above_hull_meV_per_atom": 0, "magnetic_order": "antiferromagnetic", "kind_of_order_is_decided_in_this_method": false}, "notes_on_the_results": {"notes": ["By Löwdin's projections, Cl1's p orbital along the axis of Vzz holds 1.76 electrons, and the two across it 1.82 each on average; Cl2's p orbital along the axis of Vzz holds 1.77 electrons, and the two across it 1.83 each on average; Cl3's p orbital along the axis of Vzz holds 1.81 electrons, and the two across it 1.80 each on average. These counts move charge from anions to cations, so they compare only between sites with like neighbours, and to about 0.03 electron. In our tests an imbalance of under 0.2 electron followed the gradient poorly.", "At Gd1, Gd2, Gd3, Gd4, C1 and C2, a coarser mesh of k-points may change the gradient by up to a quarter, or by 0.04 × 10²¹ V/m² where it is small.", "The remaining notes are on the crystal's structure and ground state.", "The magnetic order is undecided, since the lowest states are too close to rank with confidence."]}, "run_times": {"this_property": ["r²SCAN single point with electric field gradients, 2 runs (36 atoms, spin-polarised): 7.1 min (84 k-points) and 11 min (132 k-points) on 16 vCPUs (AMD EPYC).", "r²SCAN single point (36 atoms, 128 k-points, spin-polarised): 15 min on 16 vCPUs (AMD EPYC).", "Together these used 8.7 vCPU-hours."]}}